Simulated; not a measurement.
{"formula": "Ca2MnVO6", "space_group": "P2_1/m", "property": "surface energy and band edges", "of": {"face": "(1 2 -1)", "termination": "2 O, with O at 0.12 Å beneath it as cut"}, "method": {"name": "r²SCAN+U (U = 1.7 eV on Mn and 1 eV on V) on a slab", "program": "dft", "known_error": "Magnets with a gap are untested, and on ten faces of other crystals ionisation energies were on average 0.8 eV too low in r²SCAN and 0.4 eV off in HSE06, and up to 1.7 and 1.1 too low. No slab in those tests had a U."}, "notes": ["The slab was started in the crystal's magnetic order, and no other was tried at the face.", "The moments are sizes, for each element's outermost atoms, however deep those lie. Each is within a sphere whose radius is about 0.4 of its atom's shortest bond, so a change in that bond at the face changes the value by that alone.", "The cut parts a slightly buckled plane of atoms, and a face that ends in the whole plane can have very different values.", "The slab is bare and stoichiometric. A learned potential (PET-OMat) chose its cut and starting positions, from which r²SCAN+U relaxed it, with its middle held. A reconstruction may have been missed.", "The remaining notes are on the crystal's structure and ground state.", "In our tests on oxides, the gap in r²SCAN with a U missed measured ones by 0.5 eV on average, and was about as often too wide as too narrow.", "r²SCAN+U can choose the wrong magnetic order, or give one to a crystal that really has none."], "caution": "Some of these results are doubtful; see the notes after them.", "values": {"surface_energy_J_per_m2": 0.92, "ionisation_energy_eV": 5.99, "electron_affinity_eV": 5.09, "gap_at_face_eV": 0.9, "tensile_surface_stress_averaged_over_directions_N_per_m": 0.3, "outer_atoms_move_out_from_slab_middle_A": {"O": -0.24}, "moment_within_spheres_of_topmost_atoms_μB": {"Mn": 3.08}, "their_moment_within_spheres_in_the_crystal_μB": {"Mn": 3.23}}, "structure": {"cell": {"a": 5.352, "b": 7.405, "c": 5.499, "beta": 93.03}, "sites": [["Ca", "2e", 0.0052, 0.25, 0.4448], ["Ca", "2e", 0.4903, 0.25, 0.9519], ["Mn", "2a", 0, 0, 0], ["V", "2d", 0.5, 0, 0.5], ["O", "2e", 0.5794, 0.25, 0.5197], ["O", "2e", 0.9226, 0.25, 0.0143], ["O", "4f", 0.2293, 0.0395, 0.6846], ["O", "4f", 0.2985, 0.041, 0.2118]], "relaxed_in": "r²SCAN+U (U = 1.7 eV on Mn and 1 eV on V)", "starting_structure": "a guess, made by putting other elements into a known structure and scaling its cell", "slab": {"atoms": 240, "thickness_A": 16.2, "surface_cell": {"a": 13.02, "b": 13.26, "gamma": 110.7}}}, "ground_state": {"method": "r²SCAN+U", "program": "dft", "energy_above_hull_meV_per_atom": 65, "magnetic_order": "antiferromagnetic"}, "notes_on_the_results": {"notes": ["The surface energy isn't converged with thickness, or else the two slabs' spins or orbitals are in different states: a thinner slab gives 1.0 J/m².", "Shaken and relaxed in DFT, the crystal itself gains a little by distorting, which may have lowered this surface energy by up to 0.07 J/m².", "HSE06 wasn't run on this slab, and so gives no band edges, but it gives the crystal a gap of 1.94 eV.", "The surface stress isn't converged with thickness: a thinner slab gives 0.5 N/m.", "The cut breaks 14.9 Ca–O (2.38 to 2.61 Å), 5.0 Mn–O (1.90 to 2.20 Å) and 5.0 V–O (1.84 to 1.90 Å) bonds per nm², for the two new faces together.", "In the slab's middle, the orbitals that have a U started from the crystal's own filling. Near its faces they went on from a thinner slab's, which had started from that too. The free atoms were slightly shaken. Some or all of the outer Mn ions ended in another filling than the crystal's. The outer ions' other fillings weren't searched, and one may lie lower.", "Another cut of this face gives 0.88 J/m²."]}, "run_times": {"this_property": ["The learned potential PET-OMat, first guess at the structure, which DFT may not use (40 atoms): 9 s on 4 vCPUs (AMD EPYC).", "The learned potential PET-OMat, screening and relaxations of candidate slabs, 4 runs: from 93 s (at most 96 atoms, 1 face) to 11 min (at most 200 atoms, 9 faces) on 16 vCPUs, summing to 19 min.", "r²SCAN+U relaxation in a fixed cell, 10 runs (spin-polarised): from 1.8 min (40 atoms, 15 k-points, cell with vacuum, 7 steps) to 22 min (160 atoms, 4 k-points, cell with vacuum, 21 steps) on 16 vCPUs, summing to 86 min.", "r²SCAN+U single point, 11 runs (spin-polarised): from 34 s (40 atoms, 90 k-points) to 9.2 min (160 atoms, 9 k-points, cell with vacuum) on 16 vCPUs (AMD EPYC), summing to 42 min.", "r²SCAN+U single point, 2 runs (240 atoms, 9 k-points, spin-polarised, cell with vacuum): 11 min each on 32 vCPUs.", "r²SCAN+U single point with band energies, 2 runs (240 atoms, 9 k-points, bands at 14 k-points, spin-polarised, cell with vacuum): 16 to 29 min each on 32 vCPUs.", "r²SCAN+U single point with band energies, 3 runs (spin-polarised): from 14 s (40 atoms, 16 k-points, bands at 1 k-point) to 8.5 min (120 atoms, 18 k-points, bands at 22 k-points, cell with vacuum) on 16 vCPUs (AMD EPYC), summing to 9.0 min.", "HSE06 single point with band energies (40 atoms, 16 k-points, bands at 4 k-points, spin-polarised): 2.2 min on 16 vCPUs (AMD EPYC).", "HSE06 single point (80 atoms, 6 k-points, spin-polarised, cell with vacuum): 73 min on 32 vCPUs (AMD EPYC).", "r²SCAN+U single point, with its SCF unconverged, 2 runs (80 atoms, 24 k-points, spin-polarised, cell with vacuum): 79 to 85 min each on 16 vCPUs (AMD EPYC).", "r²SCAN+U single point, with its SCF unconverged (80 atoms, 24 k-points, spin-polarised, cell with vacuum): 1.9 h on 32 vCPUs (Intel Xeon).", "Together these used 222 vCPU-hours.", "These runs were for 5 cuts of its faces together."]}}